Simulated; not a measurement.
{"formula": "MgCo", "space_group": "P4/nmm", "property": "magnetocrystalline anisotropy and orbital moments", "method": {"name": "r²SCAN with spin–orbit coupling, in the projected form, by second variation, summed by tetrahedra", "program": "dft", "known_error": "On 20 ferromagnetic metals in our tests, given their measured structures and orders, it had the measured easy direction for 16 and the anisotropy constant within a factor of two for 10, but another order can reverse its sign. r²SCAN has no unique form for spins that can tilt. On 60 random magnets with small cells, in the DFT code but with smearing, older PAW data and coarser k-meshes, the spin–orbit part in its multicollinear form, which we trust less, differed from the projected form's by a median of 21%, and had the other sign for 6. In the projected form, second variation came within 10% of self-consistent runs for 56 of the 58 of those that had both."}, "notes": ["The anisotropy is for 0 K, and includes the dipolar energy. We haven't tested the orbital moments against measurements.", "The remaining notes are on the crystal's structure and ground state.", "r²SCAN puts the magnetic metals Cr, Fe and Co too low in energy beside many of their compounds, so one that has been made can seem unstable, most of all where that element is among its competing phases.", "r²SCAN can give a metal moments that are too large, or that the real one lacks, and can choose the wrong order."], "caution": "The crystal's structure or ground state is in some doubt; see the notes after the results.", "structure": {"origin_choice": 2, "cell": {"a": 2.978, "c": 6.966}, "sites": [["Mg", "2c", 0.25, 0.25, 0.1726], ["Co", "2c", 0.25, 0.25, 0.5786]], "relaxed_in": "r²SCAN", "starting_structure": "a calculated one from the Alexandria database"}, "values": {"anisotropy_constant_MJ_per_m3": -1.94, "anisotropy_energy_meV_per_magnetic_atom": -0.37, "easy_plane_at_right_angles_to": "c", "direction_is_clear_of_the_k_point_error": true, "field_that_turns_it_out_of_the_plane_T": 7.2, "spin_magnetisation_T": 0.67, "orbital_moments_μB": {"spins along c": {"Co": 0.07}, "spins along a": {"Co": 0.087}}}, "ground_state": {"method": "r²SCAN", "program": "dft", "energy_above_hull_meV_per_atom": 76, "magnetic_order": "ferromagnetic"}, "notes_on_the_results": {"notes": ["Spin–orbit coupling is added to the collinear state by second variation. In r²SCAN the spin moments within atomic spheres are Mg −0.03, Co 1.93 μB.", "The spins lie in the plane at right angles to c. Along c they cost 0.374 meV per magnetic atom more, so K = −1.94 MJ/m³, to within about 0.03 from the k-points and how they are summed.", "In meV per magnetic atom, the energy along a less that along c is made of −0.318 from spin–orbit coupling in second variation with smearing, −0.010 from removing the smearing and −0.046 from the dipolar fields between the atoms (without a sample's shape). Half the change in each element's spin–orbit energy is Mg +0.000, Co −0.315. That splits what two elements cause together equally between them, and would add up to the first part if second order were exact.", "Orbital moments are means over a site's atoms, projected on orthogonalised (Löwdin) atomic orbitals, in second variation, and positive where parallel to the atom's spin.", "As a magnet it has no easy axis, and so no magnetic hardness.", "The dipolar part is summed over the spin density of the run without spin–orbit coupling. It leaves out each atom's field on itself, taking an atom to be all the points that lie nearest to it. With touching spheres as the atoms, it would be −0.045 meV per magnetic atom, in place of −0.046.", "In its projected form, r²SCAN sees the spin density only along the direction that is being tested, so a tilt of the spins away from that direction has no exchange field.", "The finest k-mesh has 8,112 points. The directions' energies are summed on it by tetrahedra, which have no smearing but converge more slowly with the k-mesh. The density, the spin and orbital moments and the elements' shares have a Gaussian smearing of 0.1 eV. The PAW data and the cutoff, of 561 eV, are the defaults of the DFT code.", "The remaining notes are on the crystal's structure and ground state.", "Another structure of this formula, one from the Materials Project in space group Fd-3m, lies 34 meV per atom below the crystal."]}, "run_times": {"this_property": ["r²SCAN single point (4 atoms, 1,014 k-points, spin-polarised): 17 s on 4 vCPUs (Intel Xeon).", "NumPy and SciPy, dipolar sum over the spin density: 2 s on 4 vCPUs (Intel Xeon).", "r²SCAN single point with force-theorem magnetic anisotropy, continued from the converged state (4 atoms, 1,014 k-points, 8,112-point k-mesh for the non-self-consistent bands, spin-polarised): 2.0 min on 4 vCPUs (Intel Xeon).", "Together these used 9.3 vCPU-minutes."]}}